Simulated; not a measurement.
{"material": "amorphous In₅₀Si₃₀W₂₀ oxide", "nominal_atomic_percent": {"In": 16.95, "O": 66.1, "Si": 10.17, "W": 6.78}, "how_its_cells_were_made": "The learned potential PET-MAD-S 1.6 cooled 6 melts of about 100 atoms (starting temperature 3500 to 4000 K) at 77 to 89 K/ps, with its pressure corrected to DFT's, to 45% of their starting temperature, and then to 300 K in a few ps. VASP, in r²SCAN+rVV10 without spin, then relaxed each glass's atoms and volume at 0 K. Springs kept the hot anions from pairing. So fast a quench leaves more disorder than a real glass has, and the composition may really crystallise or unmix.", "cell": "Number 4 of 5. One cell's values scatter about the glass's.", "atoms_in_the_cell": {"In": 16, "O": 65, "Si": 10, "W": 7}, "structure": {"method": "A learned potential's quench, last relaxed in r²SCAN+rVV10 by our DFT code.", "cubic_cell_side_angstrom": 11.119, "positions_angstrom": {"In": [[3.45, 4.11, 10.0], [7.52, 10.77, 11.03], [6.34, 2.48, 10.07], [7.91, 2.24, 2.33], [2.98, 10.46, 7.5], [6.37, 7.66, 0.44], [10.52, 1.75, 4.13], [3.01, 10.0, 1.17], [2.55, 3.86, 4.33], [11.06, 4.05, 2.13], [9.54, 7.93, 0.06], [4.54, 2.58, 6.8], [3.12, 8.74, 4.72], [11.03, 0.77, 7.9], [9.13, 6.63, 4.24], [0.26, 4.02, 9.93]], "O": [[0.55, 3.93, 4.07], [4.34, 4.95, 4.1], [5.85, 2.42, 3.04], [2.36, 10.62, 5.49], [9.72, 5.21, 8.55], [10.25, 7.73, 8.35], [5.98, 10.51, 4.73], [1.91, 2.7, 10.43], [4.55, 8.74, 0.31], [3.75, 6.48, 8.27], [1.4, 1.24, 3.6], [8.17, 0.15, 3.07], [3.23, 2.95, 2.5], [4.21, 0.3, 2.18], [7.05, 6.03, 4.09], [8.69, 3.64, 6.71], [6.59, 9.27, 1.98], [10.96, 9.23, 10.21], [2.23, 1.14, 8.31], [9.31, 10.83, 8.16], [3.73, 9.29, 8.98], [8.2, 8.62, 4.26], [0.45, 5.94, 6.9], [4.81, 0.47, 6.98], [2.29, 8.16, 0.14], [0.12, 7.03, 1.0], [6.2, 3.17, 5.79], [2.97, 4.56, 6.39], [0.47, 1.34, 5.97], [1.67, 7.56, 8.87], [6.62, 1.29, 0.76], [9.37, 5.37, 2.56], [9.47, 0.11, 0.23], [5.52, 6.17, 1.71], [10.94, 7.76, 3.9], [2.01, 9.19, 3.0], [0.75, 10.36, 1.26], [10.61, 10.51, 4.03], [10.31, 2.72, 8.63], [7.02, 0.6, 9.19], [9.08, 6.51, 6.24], [7.79, 8.84, 10.57], [0.89, 9.88, 7.86], [7.49, 3.94, 1.21], [2.44, 6.47, 2.62], [2.47, 7.24, 5.97], [6.93, 9.99, 7.17], [8.16, 6.43, 0.45], [5.45, 7.14, 9.78], [4.77, 3.13, 8.76], [9.95, 4.44, 0.26], [10.01, 2.27, 2.2], [9.71, 9.03, 1.87], [4.44, 9.16, 6.34], [8.49, 2.45, 4.45], [7.77, 1.24, 6.68], [0.55, 0.58, 10.08], [7.81, 3.57, 9.28], [4.84, 7.87, 3.86], [3.04, 2.1, 5.42], [1.8, 4.83, 8.83], [4.72, 3.01, 0.27], [3.14, 0.33, 10.78], [3.3, 6.01, 10.89], [1.38, 4.72, 0.73]], "Si": [[2.1, 1.17, 9.94], [5.58, 10.3, 6.34], [8.65, 5.02, 1.09], [9.02, 3.72, 8.28], [7.7, 2.65, 5.87], [7.8, 0.1, 7.83], [0.45, 8.61, 8.75], [10.92, 10.68, 11.1], [10.1, 6.37, 7.43], [1.87, 0.99, 5.09]], "W": [[2.3, 5.99, 7.27], [4.6, 2.03, 1.88], [7.22, 9.87, 3.52], [3.76, 7.75, 9.86], [5.41, 6.21, 3.47], [1.85, 6.51, 0.99], [0.04, 9.27, 2.95]]}}, "density": {"method": "The volume that VASP's r²SCAN+rVV10 gave after the learned potential's quench.", "known_error": "It was 4% from the measured density (root mean square) in 45 oxide glasses and dense films.", "g_per_cm3": 5.37}, "thermal_conductivity": {"method": "Calculated by the harmonic theory of Allen and Feldman, in r²SCAN+rVV10 without spin, by our plane-wave PAW DFT code. That relaxed the cell's atoms again at its volume, to 0.003 eV/Å, and found its force constants by perturbation theory, at 500 eV and Γ. They were interpolated to 4×4×4 wavevectors, with the long-ranged forces of the Born charges. A mode's diffusivity sums its couplings to the others by the heat flux, and we gave that sum's delta function a Gaussian's standard deviation of 1.2 meV, which is four spacings of the lower half of the modes. The modes have Bose–Einstein statistics, and the structure is frozen at every temperature. Anharmonicity, the long free paths of sound waves, any electrons' heat and a film's interfaces are left out.", "known_error": "It usually reads low, and it failed its check on films. For about 55 bulk oxide glasses at room temperature, it gave a median 0.8 of the measured value, and 0.65 to 1.1 for eight in ten. About a quarter of those were measured as diffusivities, which we multiplied by our own heat capacities. For 19 oxide and nitride films the median was 0.8 too, but that range was 0.5 to 1.6, and it predicted the changes between one laboratory's films no better than assuming none. In–Zn and In–Ga–Zn oxides read 0.45 to 0.75, and no oxide of Hf or Zr could be checked. Other temperatures are nearly unchecked, and the cold values can be much lower still, as Si₃N₄'s was at 100 K.", "at_300_k_w_per_m_k": 0.532, "along_x_y_and_z_at_300_k_w_per_m_k": [0.529, 0.536, 0.531], "by_temperature_w_per_m_k": {"100 K": 0.333, "150 K": 0.415, "200 K": 0.467, "250 K": 0.504, "300 K": 0.532, "400 K": 0.569, "500 K": 0.592, "600 K": 0.607}}, "dielectric_response": {"method": "Perturbation theory in r²SCAN+rVV10 by our DFT code, on a shifted 2×2×2 mesh, with the ions' part from the harmonic modes at Γ. One soft mode can dominate that part in a cell.", "known_error": "These weren't themselves checked against measurements. In 356 oxide cells both constants were a median 2% above those of a method in VASP, whose static constant erred by about 25% against measured oxides. That one was 1.6 to 1.8 times too high for five of nine films with much La or Zr, and only 0.4 to 0.6 of the four highest measured constants, those of Nb₂O₅, SrTa₂O₆, LaLuO₃ and a bismuth borate.", "electronic_dielectric_constant": 3.35, "static_dielectric_constant": 9.85, "mean_born_charges_e": {"In": 3.39, "O": -1.86, "Si": 3.32, "W": 4.8}}, "notes_on_the_results": {"remarks": ["One melt gave no relaxation. The relaxation stalled."]}, "run_times": ["r²SCAN+rVV10 relaxation, perturbation theory with a field and Allen–Feldman sums in our DFT code (98 atoms): 509 s on 16 vCPUs (AMD EPYC)."]}